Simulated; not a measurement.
{"material": "amorphous Ge₂₃Se₇₇", "family": "infrared chalcogenide glasses", "design": {"base": "Se", "second": "Ge", "second_percent": 23, "third": null, "third_percent": 0, "fourth": null, "fourth_percent": 0}, "nominal_atomic_percent": {"Ge": 23.0, "Se": 77.0}, "method": "One cell of this glass, which learned potentials quenched from the melt and DFT then relaxed. One cell's values scatter about the glass's. The melts were cooled under a load, which was chosen to bring six trial glasses near their measured densities. So fast a quench leaves more disorder than a real glass has, and the composition may really crystallise or unmix. VASP then calculated the cells in r²SCAN+rVV10 at one k-point, without spin. A cell counts as relaxed if no force is over 0.15 eV/Å. A learned potential proposes how the ions follow a strain or a field, and directions in which it slides are pinned. That can leave one cell's modulus a fifth too high. The moduli are Voigt's averages, an upper bound. Neighbours are counted within 0.4 Å of the sum of their covalent radii but not across four-membered rings, and their means are over the atoms. The mean bond length averages each kind of bond's median. The formation energy is from the elements' crystals and molecules, whose runs had their own cutoff and k-meshes, with no correction. The electrons' responses are plain r²SCAN's. The spectrum is of independent electrons on a finer mesh, with the empty bands raised by HSE06's shift. Tauc's line is fitted where α is 100,000 to 400,000 per cm. The index is at 1550 nm, from that spectrum alone. The index leaves out the defects' absorption, below the Tauc gap or under 0.25 eV in r²SCAN. A nearly gapless cell's index can be a fifth from the others'.", "check_against_measurements": {"summary": "Against measurements on chalcogenide films and glasses, this method's mean error, and its root-mean-square error in a change, were: density 3% low and 4% (32 cases, and 1 with no value); Young's modulus 14% low and 20% (32 cases); index 7% high and 11% (18 cases); dielectric constant κ 4% high and 24% (8 cases, and 2 with no value); Tauc gap 22% low and 29% (27 cases). Over amorphous materials of all sorts, they were 1% high and 2% for 50 bond lengths, and 1% high and 13% for 53 coordination numbers. Between like materials the Tauc gap did no better than predicting no change. There were too few cases to judge dielectric constant κ. No formation energy or thermal conductivity was compared.", "properties": {"density": {"bar": "met", "least_change_taken_as_resolved": "10%"}, "Young's modulus": {"bar": "missed, with an error in a change of 20%, against a bar of 13% and 44% for predicting no change", "least_change_taken_as_resolved": "22%"}, "refractive index": {"bar": "missed, with an error in a change of 11%, against a bar of 3.5% and 22% for predicting no change", "least_change_taken_as_resolved": "13%"}, "mean bond length": {"bar": "missed, with an error in a change of 2.7% among films, against a bar of 2% and 22% for predicting no change", "least_change_taken_as_resolved": "4%"}, "mean coordination number": {"bar": "missed, with an error in a change of 13% (15% among films), against a bar of 10% and 69% for predicting no change", "least_change_taken_as_resolved": "17%"}}, "failed": {"Tauc gap, between like materials": "an error in a change of 29%, against a bar of 9% and 24% for predicting no change"}}, "atoms_in_the_cell": {"Ge": 23, "Se": 77}, "density_g_per_cm3": 4.293, "youngs_modulus_gpa": 14.406, "mean_coordination": 2.46, "mean_bond_length_angstrom": 2.38, "formation_energy_ev_per_atom": -0.121, "static_dielectric_constant": 8.267, "refractive_index": 2.544, "tauc_gap_ev": 1.696, "bulk_modulus_gpa": 11.718, "shear_modulus_gpa": 5.562, "electronic_dielectric_constant": 6.463, "hse06_gap_between_levels_at_gamma_ev": 1.926, "failures": [], "structure_from_the_learned_potential": {"cubic_cell_side_angstrom": 14.441, "positions_angstrom": {"Ge": [[13.363, 11.096, 14.116], [12.641, 14.04, 13.362], [10.289, 1.338, 7.314], [3.601, 5.107, 2.122], [6.198, 13.404, 13.653], [4.072, 13.835, 7.157], [8.954, 7.177, 4.894], [13.236, 4.604, 1.268], [9.284, 14.155, 0.684], [8.973, 10.749, 5.994], [4.175, 13.741, 10.779], [1.942, 0.078, 8.267], [9.275, 14.176, 4.257], [5.973, 6.788, 3.077], [0.595, 7.07, 7.346], [7.745, 4.77, 9.655], [13.433, 9.995, 3.083], [1.413, 2.379, 2.185], [6.454, 6.563, 12.412], [1.125, 11.726, 4.393], [12.42, 5.94, 12.518], [14.199, 4.953, 9.447], [12.312, 0.534, 10.031]], "Se": [[1.771, 4.365, 3.469], [10.192, 6.524, 6.848], [14.341, 13.893, 7.206], [12.091, 4.644, 10.56], [4.206, 1.324, 12.023], [4.193, 11.68, 6.079], [11.292, 4.946, 14.375], [5.086, 11.977, 12.126], [7.176, 2.797, 8.443], [4.461, 7.292, 13.538], [4.39, 11.412, 1.721], [10.058, 0.383, 10.76], [12.228, 2.221, 8.353], [14.2, 2.597, 0.51], [7.86, 12.871, 5.656], [0.352, 9.393, 13.322], [0.196, 6.476, 0.785], [10.729, 9.701, 8.901], [14.048, 4.923, 7.07], [12.914, 4.534, 3.634], [7.411, 9.751, 0.998], [0.418, 0.751, 3.598], [4.757, 4.39, 5.749], [7.673, 1.396, 1.253], [11.25, 0.462, 5.34], [9.467, 10.927, 10.391], [3.446, 2.038, 0.996], [2.066, 10.715, 6.352], [11.636, 8.195, 12.154], [2.301, 2.453, 8.344], [1.937, 13.25, 10.274], [7.406, 4.631, 13.429], [3.42, 8.588, 11.799], [5.624, 13.951, 8.95], [8.034, 1.672, 3.605], [7.49, 7.389, 1.344], [6.263, 10.544, 2.852], [13.23, 12.961, 9.035], [3.285, 4.176, 14.396], [2.252, 13.838, 4.258], [11.961, 9.924, 1.244], [13.67, 8.858, 6.524], [1.272, 10.307, 2.469], [6.475, 1.067, 12.561], [9.47, 5.759, 3.004], [10.926, 1.062, 14.126], [8.539, 6.733, 8.498], [9.311, 14.076, 8.66], [3.732, 7.42, 2.66], [7.418, 9.64, 7.426], [5.295, 0.773, 5.665], [11.913, 11.976, 12.428], [11.05, 11.14, 7.094], [8.683, 3.0, 6.667], [1.322, 3.309, 10.306], [3.639, 2.398, 5.167], [10.659, 3.855, 3.757], [3.735, 5.416, 7.582], [8.394, 12.524, 13.645], [5.84, 4.449, 2.649], [0.324, 5.907, 12.958], [10.042, 12.837, 2.489], [8.974, 4.296, 11.71], [13.687, 1.121, 11.858], [5.171, 13.59, 1.377], [2.51, 10.41, 12.873], [7.901, 8.405, 11.891], [5.692, 5.786, 10.302], [9.329, 9.429, 4.049], [0.546, 7.192, 9.727], [2.803, 7.331, 6.544], [13.056, 8.024, 4.403], [13.213, 11.941, 4.435], [6.592, 7.175, 5.336], [7.35, 11.114, 9.19], [9.68, 8.299, 13.419], [14.198, 13.157, 0.503]]}}, "structure_relaxed_by_dft": {"cubic_cell_side_angstrom": 14.42, "positions_angstrom": {"Ge": [[13.348, 11.042, 14.076], [12.663, 14.022, 13.372], [10.242, 1.346, 7.339], [3.556, 5.083, 2.13], [6.21, 13.426, 13.663], [4.086, 13.783, 7.147], [8.949, 7.191, 4.874], [13.242, 4.619, 1.268], [9.284, 14.117, 0.709], [8.887, 10.737, 6.008], [4.205, 13.725, 10.768], [1.948, 0.043, 8.226], [9.176, 14.134, 4.291], [5.976, 6.726, 3.047], [0.558, 7.037, 7.304], [7.734, 4.814, 9.64], [13.439, 9.965, 3.047], [1.386, 2.345, 2.219], [6.434, 6.634, 12.445], [1.181, 11.706, 4.321], [12.413, 5.915, 12.495], [14.16, 4.887, 9.402], [12.311, 0.521, 10.053]], "Se": [[1.742, 4.342, 3.506], [10.231, 6.539, 6.791], [14.291, 13.815, 7.227], [12.081, 4.557, 10.56], [4.227, 1.349, 11.988], [4.239, 11.644, 6.014], [11.281, 4.955, 14.366], [5.097, 11.976, 12.163], [7.129, 2.817, 8.476], [4.362, 7.27, 13.492], [4.349, 11.445, 1.75], [10.056, 0.415, 10.797], [12.246, 2.174, 8.326], [14.187, 2.588, 0.519], [7.752, 12.854, 5.704], [0.337, 9.378, 13.187], [0.223, 6.493, 0.78], [10.728, 9.682, 8.825], [14.039, 4.86, 7.028], [12.894, 4.519, 3.632], [7.226, 9.704, 0.917], [0.405, 0.694, 3.619], [4.737, 4.369, 5.744], [7.674, 1.399, 1.265], [11.166, 0.416, 5.36], [9.53, 10.891, 10.377], [3.447, 2.002, 1.054], [2.12, 10.66, 6.261], [11.602, 8.138, 12.054], [2.338, 2.435, 8.267], [1.977, 13.196, 10.246], [7.324, 4.637, 13.375], [3.426, 8.663, 11.759], [5.655, 13.957, 8.939], [8.0, 1.684, 3.61], [7.54, 7.385, 1.369], [6.202, 10.523, 2.865], [13.198, 12.905, 9.079], [3.254, 4.105, 14.392], [2.313, 13.826, 4.233], [11.93, 9.891, 1.235], [13.58, 8.819, 6.519], [1.297, 10.272, 2.393], [6.496, 1.078, 12.502], [9.526, 5.835, 2.954], [10.959, 1.053, 14.197], [8.553, 6.726, 8.439], [9.298, 14.071, 8.705], [3.747, 7.406, 2.63], [7.371, 9.609, 7.469], [5.266, 0.732, 5.592], [11.855, 11.982, 12.454], [10.983, 11.186, 7.047], [8.62, 3.007, 6.681], [1.316, 3.25, 10.235], [3.617, 2.364, 5.16], [10.634, 3.882, 3.737], [3.728, 5.425, 7.586], [8.401, 12.525, 13.592], [5.784, 4.376, 2.639], [0.346, 5.878, 12.943], [9.931, 12.769, 2.534], [8.971, 4.447, 11.704], [13.712, 1.132, 11.869], [5.217, 13.599, 1.432], [2.493, 10.46, 12.855], [7.907, 8.5, 12.023], [5.743, 5.976, 10.251], [9.255, 9.44, 4.031], [0.522, 7.129, 9.694], [2.778, 7.299, 6.506], [13.027, 7.997, 4.376], [13.241, 11.914, 4.393], [6.595, 7.094, 5.325], [7.378, 11.134, 9.196], [9.758, 8.43, 13.467], [14.242, 13.082, 0.485]]}}, "run_times": ["melt and quench on a learned NEP in LAMMPS, and an anneal on PET-MAD-S 1.6, 6 runs (100 atoms): 791 to 1,201 s each on 4 vCPUs (AMD EPYC).", "r²SCAN+rVV10 relaxation in VASP, 6 runs (100 atoms): 435 to 1,938 s each on 16 vCPUs (AMD EPYC, Intel Xeon).", "r²SCAN response to a field in VASP, 4 runs (100 atoms): 1,221 to 2,270 s each on 16 vCPUs (AMD EPYC, Intel Xeon).", "r²SCAN+rVV10 force constants in VASP, 4 runs (100 atoms): 515 to 1,366 s each on 16 vCPUs (AMD EPYC, Intel Xeon).", "r²SCAN+rVV10 elastic constants in VASP, 6 runs (100 atoms): 712 to 1,521 s each on 16 vCPUs (AMD EPYC).", "HSE06 levels in VASP, 4 runs (100 atoms): 158 to 204 s each on 16 vCPUs (AMD EPYC, Intel Xeon).", "r²SCAN optical spectrum in VASP, 4 runs (100 atoms): 534 to 703 s each on 16 vCPUs (AMD EPYC)."]}